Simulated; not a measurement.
{"formula": "YAl3(BO3)4", "space_group": "R32", "property": "point defect", "of": {"defect": "N on O's site", "site": ["O", "9e", 0.4087, 0, 0.5]}, "method": {"name": "DD-RSH-CAM supercell at one k-point, with the atoms held where r²SCAN left them after a search in PBEsol, and corrected for its size", "program": "VASP 6.6.1, with our DFT code for the band gap and the permittivities, and pydefect 0.10.1 for the correction", "known_error": "Four deep acceptors' levels were 0.4 to 1.2 eV deeper than measured."}, "notes": ["Only the nearest neighbours are listed, so longer bonds may be left out.", "In our tests on nine oxides of Zn, Cd or main-group metals, DD-RSH-CAM's gap was always wider than the measured one, by 0.7 eV on average. So this gap may be too wide, and levels may lie nearer one edge or both than is given.", "The remaining notes are on the crystal's structure and ground state.", "The gap in r²SCAN is typically 20 to 30% too narrow, by our tests."], "caution": "Some of these results are doubtful; see the notes after them.", "values": {"host_band_gap_eV": 9.64, "stable_charges": null, "transition_levels": [{"charges": "+1/0", "above_valence_band_eV": null, "below_conduction_band_eV": null}, {"charges": "0/-1", "above_valence_band_eV": 4.33, "below_conduction_band_eV": 5.31}]}, "structure": {"cell": {"a": 9.286, "c": 7.225}, "sites": [["Y", "3a", 0, 0, 0], ["Al", "9d", 0.4442, 0, 0], ["B", "3b", 0, 0, 0.5], ["B", "9e", 0.557, 0, 0.5], ["O", "9e", 0.1488, 0, 0.5], ["O", "9e", 0.4087, 0, 0.5], ["O", "18f", 0.0331, 0.816, 0.1881]], "relaxed_in": "r²SCAN", "starting_structure": "a calculated one from the Materials Project"}, "ground_state": {"method": "r²SCAN", "program": "our DFT code", "energy_above_hull_meV_per_atom": 0, "magnetic_order": "none"}, "notes_on_the_results": {"notes": ["Charges from +1 to −1 were calculated, in a supercell of 120 atoms whose images lie 11.0 Å apart. There, at one mean-value k-point, away from Γ, VASP relaxed eleven defect structures with PBEsol, and then, with r²SCAN, the best at each charge that the defect held. A relaxation stops, often at its first step in the second functional, once it is predicted to gain under 4 meV more in the first or 8 meV in the second, and that gain is counted. One that runs out of steps may have up to 50 meV left. The size correction (after Kumagai and Oba) uses a static permittivity of 9.8 to 10.9 by axis. Of three sites it is on the one that is lowest at a charge of −1, by 0.17 and 0.49 eV in PBEsol. Its other charges were started only there, and on another site its levels may differ.", "VASP then ran DD-RSH-CAM on three of the defect's structures and on the perfect cell, with the atoms held. Those are the states that were stable in r²SCAN or might become so, and the hybrid hasn't tested any other charge. The valence-band top is the perfect cell's highest level, moved by r²SCAN's step from its k-point to the true top, and the gap of 9.6 eV is DD-RSH-CAM's by our DFT code. DD-RSH-CAM's share of exact exchange falls from 100% at short range to 32% at long range, which is the inverse of the crystal's electronic permittivity, and is half way between at 0.3 Å.", "The study in r²SCAN has these doubts. At a charge of +1, but for the move of the valence-band top to HSE06's, holes are bound hardly more deeply than in the perfect crystal, if at all, and may lie on the host. So that charge isn't counted. Whether a charge more positive than 0 is stable isn't known, since that turns on an energy that this method can't give. The hybrid ran only on its structures, so a level beside a charge of +1 isn't settled here either.", "As the Fermi level rises through the gap, the defect's charge seems to go from +1 to 0, then −1. (+1/0) isn't settled, and came out 0.85 eV above the valence-band top and 8.79 eV below the conduction-band bottom. (0/−1) lies 4.33 eV above the valence-band top and 5.31 eV below the conduction-band bottom.", "Counting from the valence-band top, the study from r²SCAN's energies, in HSE06's gap of 7.4 eV, has (+1/0) at 0.50 eV; (0/−1) at 2.86 eV. That puts (+1/0) 6.87 eV and (0/−1) 4.51 eV below HSE06's conduction-band bottom. Not all of that study's levels are settled.", "At a charge of −1, it has 1 B at 1.38 Å and 2 Al at 1.89 Å, where O had 1 B at 1.38 Å and 2 Al at 1.93 Å. At a charge of 0, with one unpaired electron and 78% of the atoms' spin on one N, it has 1 B at 1.42 Å and 2 Al at 1.96 Å, where O had 1 B at 1.38 Å and 2 Al at 1.93 Å. At a charge of +1, it has 1 B at 1.42 Å and 2 Al at 2.01 Å, where O had 1 B at 1.38 Å and 2 Al at 1.93 Å.", "At a charge of +1, DD-RSH-CAM leaves a force of 2.8 eV/Å, net of any in the perfect cell, on an atom, so that state might gain up to some tenths of an eV by relaxing."]}, "run_times": {"this_property": ["Our DFT code, r²SCAN DFPT permittivity and Born charges with their ground state (20 atoms, 4×4×4 k-mesh, further k-points of its own for the field's response): 10 s on 16 vCPUs (AMD EPYC).", "Our DFT code, RPA@r²SCAN dielectric matrix at one q-point with its ground state (20 atoms, 4 k-points, 750 empty bands, 150 eV screening cutoff): 21 s on 16 vCPUs (AMD EPYC).", "Our DFT code, DD-RSH-CAM single point (20 atoms, 28 k-points): 16 s on 16 vCPUs (AMD EPYC 9R45).", "Our DFT code, DD-RSH-CAM's screened stand-in single point with band energies (20 atoms, 28 k-points, bands at 4 k-points): 45 s on 16 vCPUs (AMD EPYC).", "Our DFT code, r²SCAN single point (20 atoms, 4×4×4 k-mesh): 9 s on 4 vCPUs (AMD EPYC).", "Our DFT code, HSE06 single point with band energies (20 atoms, 28 k-points, bands at 4 k-points): 42 s on 16 vCPUs (AMD EPYC).", "Our DFT code, r²SCAN single point with band energies (20 atoms, 100 k-points, bands at 4 k-points): 10 s on 4 vCPUs (AMD EPYC).", "Our DFT code, r²SCAN DFPT Γ-point phonons, permittivity and Born charges with their ground state (20 atoms, 4×4×4 k-mesh, further k-points of its own for the field's response): 20 s on 16 vCPUs (AMD EPYC).", "pydefect, finite-size charge corrections, 12 runs: 2 to 3 s each on 4 vCPUs, summing to 29 s.", "Its runs, timed or not, include those on the perfect crystal, and the semilocal search for the defect's structures."]}}